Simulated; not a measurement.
{"formula": "Rb3AgMo2O8", "space_group": "P-3m1", "property": "Bader charges", "method": {"name": "r²SCAN, with Bader's analysis of the density", "program": "our DFT code", "known_error": "In our tests on over 100 crystals, our DFT code's and VASP's mean charges of an element differed by 0.01 e in the median, and by about 0.3 e at most, in perchlorates, where our DFT code's match a calculation with all the electrons."}, "notes": ["A Bader charge is not an oxidation state: in a salt it's usually smaller, and in an alloy it also counts how the atoms share the space.", "Our own script averages the atoms' charges, and gives any maximum of the density on a bond between two like atoms of a non-metal or metalloid to those atoms.", "The remaining notes are on the crystal's structure and ground state.", "r²SCAN puts Cu's and Ag's filled d levels too high, so such a compound's gap is typically 0.8 to 1.5 eV too narrow, and can close."], "structure": {"cell": {"a": 6.124, "c": 7.934}, "sites": [["Rb", "1a", 0, 0, 0], ["Rb", "2d", "1/3", "2/3", 0.3469], ["Ag", "1b", 0, 0, 0.5], ["Mo", "2d", "1/3", "2/3", 0.7836], ["O", "2d", "1/3", "2/3", 0.0046], ["O", "6i", 0.1772, 0.8228, 0.7023]], "relaxed_in": "r²SCAN", "starting_structure": "a calculated one from the Alexandria database"}, "values": {"mean_charges_e": {"Rb": 0.88, "Ag": 0.77, "Mo": 2.64, "O": -1.09}, "mean_basin_volumes_Å3": {"Rb": 25.1, "Ag": 18.8, "Mo": 11.1, "O": 17.7}}, "ground_state": {"method": "r²SCAN", "program": "our DFT code", "energy_above_hull_meV_per_atom": 2, "magnetic_order": "none"}, "run_times": {"this_property": ["Our DFT code, r²SCAN single point with Bader charges (14 atoms, 144 k-points): 22 s on 4 vCPUs (Intel Xeon)."]}}